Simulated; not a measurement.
{"formula": "CaAg2ZrF8", "space_group": "I-4", "property": "piezoelectric response", "method": {"name": "r²SCAN, from the Berry phases and stresses of strained cells, the Born charges and the vibrations at Γ, at 0 K", "program": "dft", "known_error": "In our tests of r²SCAN on three crystals like wurtzite, d₃₃ was 2 to 20% from the measured one, and a soft crystal's coefficients, or those whose electrons' and atoms' parts largely cancel, can be much further off."}, "notes": ["The coefficients are the independent ones of one domain, in Voigt's notation, with x along a and y in the plane of a and b. e is for a held strain, and d for a free crystal. Both change sign in the inverted crystal.", "The remaining notes are on the crystal's structure and ground state.", "r²SCAN puts Cu's and Ag's filled d levels too high, so such a compound's gap is typically 1 to 2 eV too narrow, and can close."], "structure": {"cell": {"a": 5.786, "c": 10.051}, "sites": [["Ag", "2a", 0, 0, 0], ["Ag", "2c", 0, 0.5, 0.25], ["Ca", "2b", 0, 0, 0.5], ["Zr", "2d", 0, 0.5, 0.75], ["F", "8g", 0.1566, 0.3341, 0.9172], ["F", "8g", 0.1869, 0.2121, 0.679]], "relaxed_in": "r²SCAN", "starting_structure": "a calculated one, made by putting other elements into a structure from the Materials Project or the Crystallography Open Database and relaxing it with the learned potential PET-OMat"}, "values": {"largest_longitudinal_e_C_per_m2": null, "largest_longitudinal_d_pC_per_N": null, "largest_shear_d_pC_per_N": null, "size_of_hydrostatic_d_pC_per_N": null, "largest_longitudinal_g_mV_m_per_N": null, "largest_thickness_coupling_k2_percent": null, "largest_shear_thickness_coupling_k2_percent": null, "largest_clamped_film_e31f_C_per_m2": null, "largest_harvesting_figure_GPa": null, "e_C_per_m2": null, "d_pC_per_N": null}, "ground_state": {"method": "r²SCAN", "program": "dft", "energy_above_hull_meV_per_atom": 36, "magnetic_order": "none"}, "notes_on_the_results": {"notes": ["No reliable coefficients were found. With the atoms free, the lowest eigenvalue of the elastic constants, which counts a shear's constant twice, is −148.8 GPa, and still −89.8 GPa with the vibrations and strains stiffened by their likely error, so in this method the structure is mechanically unstable. The lowest eigenvalue belongs to a strain in the proportions ε₁ = −0.5, ε₂ = 0.5, ε₆ = 1, with x along a and y in the plane of a and b. What the strained cells gave in r²SCAN follows. Those numbers are for a cell that is held in this shape, and don't count as results. Elastic constants, with the atoms free and no field: C₁₁ = 70.7, C₁₂ = 141, C₁₃ = 63.6, C₃₃ = 75.9, C₄₄ = 12.0, C₆₆ = −36.0 and C₁₆ = 38.9 GPa. Piezoelectric stress coefficients, with x along a and y in the plane of a and b: e₁₄ = −0.18, e₁₅ = 0.25, e₃₁ = −0.88 and e₃₆ = 1.04 C/m²."]}, "run_times": {"this_property": ["r²SCAN DFPT Γ-point phonons, permittivity and Born charges with their ground state (12 atoms, 5×5×5 k-mesh, further k-points of its own for the field's response): 41 s on 16 vCPUs (Intel Xeon).", "r²SCAN single point with Berry-phase polarisation, 5 runs (12 atoms, 5×5×5 k-mesh): 28 to 63 s each on 4 vCPUs (Intel Xeon), summing to 4.0 min.", "Together these used 27 vCPU-minutes."]}}